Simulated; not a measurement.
{"formula": "La2ZnRuO6", "space_group": "R-3", "property": "phonon spectrum", "method": {"name": "harmonic phonons by finite displacements in r²SCAN", "program": "The DFT code for the forces and phonopy 4.13 for the interpolation, with our own scripts for the force constants and sums", "known_error": "In our tests of r²SCAN on magnetic insulators, mostly with a U, the highest optical frequency at Γ, without any longitudinal shift, was typically 1% from the measured one and at worst 35% (17 crystals), and the entropy, which lacks the spins' part, up to 22% too low (4)."}, "notes": ["The force constants are from frozen waves at 4 distinct wavevectors, on a superlattice that is at least 10 Å across.", "The LO–TO splitting is from Born charges and ε∞ found by perturbation theory with PBEsol+U, on the crystal as relaxed in PBEsol+U, with a U of 3.5 eV on Ru, so the longitudinal modes and the highest frequency are less sure than the rest.", "The sums over the modes are given whether or not the crystal survives to each temperature, and leave out anharmonicity, thermal expansion and the spins' part.", "An instability between the calculated wavevectors could be missed, as could a weak one to a uniform strain.", "The Debye temperature is that of a Debye spectrum with the same mean frequency, and can lie far from the usual one, which rests on the sound waves.", "The dispersion's lines are in the reciprocal axes of the conventional cell, and run from Γ up to the wave that doubles the primitive cell. A point with * is interpolated, which is least sure for the lowest branches, and can make a real mode imaginary. At ζ = 0 the longitudinal modes have their shift for that direction.", "Wavevectors q are in the reciprocal axes of the conventional cell.", "The remaining notes are on the crystal's structure and ground state.", "r²SCAN can choose the wrong magnetic order, or give one to a crystal that really has none."], "caution": "The crystal's structure or ground state is in some doubt; see the notes after the results.", "values": {"has_imaginary_modes": false, "highest_frequency_cm-1": 688, "optical_frequencies_at_gamma_cm-1": [69, 69, 100, 104, 139, 139, 173, 173, 199, 205, 205, 264, 264, 280, 310, 326, 369, 369, 398, 398, 422, 432, 432, 521, 565, 565, 688], "frequencies_at_zone_boundary_cm-1": {"q = (0, 1/2, 1)": [63, 75, 91, 93, 106, 129, 133, 141, 147, 164, 180, 203, 213, 230, 251, 281, 299, 310, 312, 329, 364, 386, 399, 441, 469, 530, 559, 576, 591, 644], "q = (1/2, 0, 1/2)": [64, 74, 86, 91, 93, 118, 119, 130, 147, 150, 198, 199, 202, 206, 259, 271, 272, 298, 306, 359, 367, 391, 448, 471, 476, 482, 509, 514, 652, 679], "q = (0, 0, 3/2)": [84, 84, 85, 85, 95, 102, 180, 180, 180, 180, 197, 198, 202, 202, 296, 296, 306, 310, 343, 343, 385, 385, 399, 421, 482, 482, 501, 501, 632, 669]}, "dispersion_cm-1": {"(ζ, 0, 0)": {"ζ = 0": [0, 0, 0, 69, 69, 100, 104, 139, 155, 173, 173, 199, 205, 221, 264, 280, 284, 310, 326, 369, 398, 398, 422, 432, 432, 472, 521, 565, 654, 688], "ζ = 3/4*": [69, 74, 89, 97, 106, 112, 136, 154, 159, 171, 175, 203, 211, 217, 271, 282, 294, 306, 329, 347, 375, 389, 409, 437, 463, 494, 509, 549, 630, 667], "ζ = 3/2": [63, 75, 91, 93, 106, 129, 133, 141, 147, 164, 180, 203, 213, 230, 251, 281, 299, 310, 312, 329, 364, 386, 399, 441, 469, 530, 559, 576, 591, 644]}, "(ζ, ζ, 0)": {"ζ = 0": [0, 0, 0, 69, 69, 100, 104, 139, 155, 173, 173, 199, 205, 221, 264, 280, 284, 310, 326, 369, 398, 398, 422, 432, 432, 472, 521, 565, 654, 688], "ζ = 1/3*": [64, 73, 80, 89, 107, 113, 130, 141, 147, 157, 188, 197, 207, 219, 254, 274, 282, 295, 319, 343, 374, 388, 429, 453, 466, 504, 511, 561, 641, 654], "ζ = 1/2": [63, 75, 91, 93, 106, 129, 133, 141, 147, 164, 180, 203, 213, 230, 251, 281, 299, 310, 312, 329, 364, 386, 399, 441, 469, 530, 559, 576, 591, 644]}, "(0, 0, ζ)": {"ζ = 0": [0, 0, 0, 69, 69, 104, 139, 139, 157, 173, 173, 205, 205, 247, 264, 264, 310, 322, 326, 369, 369, 398, 398, 424, 432, 432, 565, 565, 617, 688], "ζ = 3/4*": [46, 46, 89, 89, 95, 100, 149, 159, 159, 176, 176, 204, 204, 234, 276, 276, 299, 315, 358, 358, 373, 393, 393, 423, 447, 447, 543, 543, 622, 680], "ζ = 3/2": [84, 84, 85, 85, 95, 102, 180, 180, 180, 180, 197, 198, 202, 202, 296, 296, 306, 310, 343, 343, 385, 385, 399, 421, 482, 482, 501, 501, 632, 669]}}, "density_of_states": {"bin_width_cm-1": 40, "percent_of_modes": [0, 6, 13, 10, 9, 8, 6, 9, 5, 7, 4, 6, 4, 5, 1, 2, 4, 0]}, "mean_frequency_cm-1": 289, "mean_frequency_by_element_cm-1": {"La": 119, "Zn": 187, "Ru": 255, "O": 368}, "debye_temperature_of_the_mean_frequency_K": 554, "widest_gap_cm-1": 15, "branch_groups": [{"branches": 28, "range_cm-1": [0, 576], "kinetic_energy_percent": {"O": 58, "La": 21, "Zn": 11, "Ru": 10}}, {"branches": 2, "range_cm-1": [591, 688], "kinetic_energy_percent": {"O": 95}}], "zero_point_energy_meV_per_atom": 53.8, "vibrational_free_energy_meV_per_atom": {"50 K": 53, "100 K": 51, "200 K": 39, "298 K": 18, "600 K": -85, "1000 K": -278}, "vibrational_entropy_J_per_K_mol_atoms": {"50 K": 2.1, "100 K": 7.0, "200 K": 16.6, "298 K": 24.2, "600 K": 39.9, "1000 K": 52.2}, "isochoric_heat_capacity_J_per_K_mol_atoms": {"50 K": 4.4, "100 K": 10.2, "200 K": 17.4, "298 K": 20.7, "600 K": 23.7, "1000 K": 24.5}, "isochoric_specific_heat_at_298_K_J_per_g_K": 0.382, "mean_on_site_force_constant_N_per_m": {"La": 156, "Zn": 149, "Ru": 511, "O": 152}, "rms_displacement_along_one_axis_at_298_K_Å": {"La": 0.083, "Zn": 0.074, "Ru": 0.06, "O": 0.101}, "rms_displacement_along_one_axis_at_0_K_Å": {"La": 0.036, "Zn": 0.04, "Ru": 0.03, "O": 0.062}, "rms_displacement_by_axis_at_298_K_Å": {"La": {"c": 0.088, "perpendicular to c": 0.08}, "Zn": {"c": 0.074, "perpendicular to c": 0.074}, "Ru": {"c": 0.06, "perpendicular to c": 0.06}, "O": {"c": 0.113, "perpendicular to c": 0.095}}}, "structure": {"cell": {"a": 5.707, "c": 13.172}, "sites": [["La", "6c", 0, 0, 0.2519], ["Zn", "3a", 0, 0, 0], ["Ru", "3b", 0, 0, 0.5], ["O", "18f", 0.0057, 0.4224, 0.2482]], "relaxed_in": "r²SCAN", "starting_structure": "a calculated one from the Alexandria database"}, "ground_state": {"method": "r²SCAN", "program": "dft", "energy_above_hull_meV_per_atom": 11, "magnetic_order": "ferromagnetic"}, "notes_on_the_results": {"notes": ["The optical frequencies at Γ are without the shift of the longitudinal modes, which takes none above the highest.", "The zone's boundary is listed only where a wave doubles the cell. The softest mode there has 83% of its kinetic energy on La and 17% on O. La moves furthest.", "The forces are those of its calculated ferromagnetic order at 0 K.", "The remaining notes are on the crystal's structure and ground state.", "Without a U, the gap in r²SCAN of a compound with moments on an open d shell can be several times too narrow.", "The ground state leaves out spin–orbit coupling, which is strong on Ru, and can change or remove the moments, and with them the order and any gap."]}, "run_times": {"this_property": ["r²SCAN single point, 51 runs (spin-polarised): from 9 s (10 atoms, 8×8×8 k-mesh) to 2.4 min (20 atoms, 256 k-points) on 16 vCPUs (Intel Xeon), summing to 78 min.", "PBEsol+U single point, 5 runs (10 atoms, spin-polarised): from 8 s (80 k-points) to 25 s (7×7×7 k-mesh) on 4 vCPUs (Intel Xeon), summing to 64 s.", "PBEsol+U search for the lowest filling of the orbitals, 2 runs (10 atoms, 3×3×3 k-mesh, spin-polarised, light settings): 7 to 26 s each on 4 vCPUs (Intel Xeon).", "PBEsol+U relaxation (10 atoms, 80 k-points, spin-polarised, 5 steps): 19 s on 4 vCPUs (Intel Xeon).", "PBEsol+U single point with band energies (10 atoms, 7×7×7 k-mesh, bands at 93 k-points, spin-polarised): 5 s on 16 vCPUs (AMD EPYC).", "PBEsol+U single point with band energies, 2 runs (10 atoms, 7×7×7 k-mesh, spin-polarised): 20 s (bands at 30 k-points) and 31 s (bands at 52 k-points) on 4 vCPUs (Intel Xeon).", "PBEsol+U DFPT permittivity and Born charges with their ground state (10 atoms, 6×6×6 k-mesh, further k-points of its own for the field's response, spin-polarised): 42 s on 16 vCPUs (Intel Xeon).", "phonopy, phonon spectrum and thermal properties from given force constants (10 atoms): 2 s on 4 vCPUs (AMD EPYC).", "phonopy, phonon density of states from given force constants (10 atoms): 1 s on 4 vCPUs (AMD EPYC).", "phonopy, phonon dispersion from given force constants (10 atoms): 1 s on 4 vCPUs (AMD EPYC).", "Together these used 21 vCPU-hours."]}}